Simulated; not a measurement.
{"fragment": "NH2NH", "formula": "H3N2", "covered_by": "(MeCp)*, 3 in the cell, or 1.9 a nm²", "abbreviations": {"MeCp": "methylcyclopentadienyl, C6H7"}, "face": "Rh(111)", "about": "Part of a network of reactions for the thermal atomic layer deposition of Rh on itself. The slab was cut from the crystal at rev-vdW-DF2's lattice (a = 3.811 Å), and is 6.6 Å thick, with its lowest 50% of atoms held. In rev-vdW-DF2's tests of this slab with Cl, CO and an adatom, a finer k-mesh than the energies' moved an energy of adsorption by up to 0.01 eV (0.6%), a wider cell (where the site was the same) by 0.04 eV (2.1%), and more held layers by 0.06 eV (3.0%), where the percentages are of those energies' mean size. The clean slab has no moment in rev-vdW-DF2, but r²SCAN+rVV10 has a magnetic state that is 3 meV an atom lower, which isn't used.", "method": "Plane-wave PAW DFT in our DFT code. rev-vdW-DF2 made the structures and vibrations, from starts that learned potentials proposed, and r²SCAN+rVV10, optB88-vdW and RPBE are single points on those structures. optB88-vdW is close kin to rev-vdW-DF2, so their agreement shows little. RPBE has no dispersion, so it binds large fragments too weakly, to the slab and to each other. A star marks what is adsorbed. Energies are electronic, with no zero-point energy unless they say so. PET-MAD ran with D3 dispersion. The slab is Rh100, with its lowest 50 atoms held, in a cell of 1.57 nm² by 25 Å, with a dipole correction. Its k-mesh is 2×2 shifted for structures and 3×3 for energies, which are extrapolated from a Gaussian smearing of 0.2 eV. Each energy had a search for lower electronic states. rev-vdW-DF2's also tested for a magnet, and the other methods have spin only where it found one. In a bond or a structure the slab's atoms are marked (s) and the layer's (l), and z is from the slab's highest atom under the layer alone. Atoms count as bonded within 1.22 times the sum of their covalent radii plus 0.1 Å, and hollows of different stacking aren't told apart. Wavenumbers are with the slab held still, so by the reduced mass the stretch of a bond to one of its atoms is too low, by up to about half where that atom is much the lighter. The layer is held still too, so the stretch of a heavy atom's bond to one of its light atoms can be several times too low. The layer's copies are spectators, and whatever the equation names is added to them. Every structure has that same count, which stay whole on the slab but are arranged anew, and its energy is taken against the layer alone, as its own search arranged it, which needn't be the lowest way. What is added can squeeze the spectators into the rest of a small cell, which can cost more than on a wide face at this coverage. Only a metal atom that is added, bare or in a complex, may bond to spectators, and not if one of its ligands is their like. Any other bond to one counts as another species, and so as another step. Whether such a layer would form, or last at a process's temperature, isn't tested here.", "the_layer_alone_in_rev-vdW-DF2": {"copies_by_their_bonds": {"C to 1 Rh (×5)": 3}}, "known_errors": ["Against 9 binding energies of H, O and small molecules on Ru, Rh and Ir, derived from measurements, the mean absolute error was 0.33 eV (29% of the mean size) in rev-vdW-DF2, 0.49 (43%) in r²SCAN+rVV10, 0.33 (29%) in optB88-vdW and 0.29 (25%) in RPBE. In rev-vdW-DF2, all of them were too strong. RPBE's error is mostly that of NH₃ and two alkanes, which it binds too weakly or not at all. In rev-vdW-DF2, 7 differences between them of over 0.2 eV (0.61 on average) were 25% off, and 100% had the right sign. So rev-vdW-DF2 missed our pass mark (0.2 eV and 25%, with differences under 50% off and 85% right in sign). Trends between faces are barely tested. No measured case had a halogen, a precursor or a large ligand, or was on Mo or a compound.", "That check is of clean faces. Among spectators only two values were checked, water's binding among O on Ru and CO's barrier to burning among O on Rh (with 0.44 of a layer, against the measured 0.5), and the mean absolute error was 0.18 eV (20% of the mean size) in rev-vdW-DF2, 0.33 (37%) in r²SCAN+rVV10, 0.18 (21%) in optB88-vdW and 0.27 (30%) in RPBE. These are too few for a pass.", "A lower arrangement may exist. A fragment that is no step's reactant has seldom had such a start.", "Of 161 random states and tops on covered faces, a search twice as long from another seed found one lower by over 0.1 eV for 29 (18%), by 1.12 eV at most, and only a higher one for 25. It found one for 1 of the 2 that had none.", "In 14 random cases with no spin in the narrower cells, VASP's r²SCAN+rVV10 gave the saddles' heights over their two ends within 0.008 eV of this program's on average (1.0% of their mean size), and 0.04 eV at worst."], "search": "The learned potential PET-MAD relaxed 73 starts, and then 32 changes to the lowest. Some were set aside, as it bonded to a spectator (4 starts). Another learned potential relaxed the lowest again. DFT relaxed 4 of the proposed structures.", "reaction": "2 NH3(g) → NH2NH* + 1.5 H2(g)", "its_energy_eV": {"covered": {"rev-vdW-DF2": 0.83, "r²SCAN+rVV10": 0.82, "optB88-vdW": 0.82, "RPBE": 1.98, "range": "1.16 eV, 104% of their mean size (0.01 eV without RPBE)", "signs": "agree"}, "clean": {"rev-vdW-DF2": 0.45, "r²SCAN+rVV10": 0.42, "optB88-vdW": 0.47, "RPBE": 1.5}}, "rise_from_the_clean_face_eV": {"rev-vdW-DF2": 0.38, "r²SCAN+rVV10": 0.4, "optB88-vdW": 0.35, "RPBE": 0.47, "range": "0.12 eV, 30% of their mean size (0.05 eV without RPBE)", "signs": "agree"}, "in_rev-vdW-DF2": {"bonded": "N to 2 Rh; N to 1 Rh", "bonded_on_the_clean_face": "N to 2 Rh; N to 1 Rh", "bonds_to_the_slab_Å": {"N1–Rh(s)": [2.08, 2.08], "N3–Rh(s)": [2.13]}, "own_bonds_Å": {"N1–H2": 1.03, "N1–N3": 1.45, "N3–H4": 1.03, "N3–H5": 1.03}, "bader_charge_e": -0.2, "bader_charges_e": {"N1": -0.64, "H2": 0.35, "N3": -0.66, "H4": 0.38, "H5": 0.37}, "work_function_eV": {"the_layer_alone": 3.85, "with_it": 3.5}, "wavenumbers_cm-1": "190 226 339 370 458 593 645 865 999 1182 1264 1535 3260 3297 3359", "to_the_nearest_spectators_Å": ["H4–H(l) 2.60", "H5–H(l) 3.04", "H2–H(l) 3.15"], "structure_Å": "N1 0.00 0.00 1.45; H2 -0.54 -0.31 2.26; N3 1.21 0.70 1.83; H4 0.99 1.56 2.36; H5 1.85 0.09 2.35; Rh(s) 0.43 -1.29 -0.13; Rh(s) -0.91 1.01 -0.13; Rh(s) 1.85 1.06 -0.16; H(l) -1.07 3.14 2.48; H(l) 4.63 1.31 2.35; H(l) -2.08 -3.05 2.42"}, "notes": ["Some of the clean face's values are from a cell of another width."], "run_times": ["a search for a fragment's layers with the learned potential PET-MAD (191 atoms): 3,828 s on 16 vCPUs (AMD EPYC).", "anneals by molecular dynamics, and relaxations with a learned potential, and not DFT (139 atoms): 109 s on one shared H100.", "relaxations with a learned potential, and not DFT, 2 runs (139 to 144 atoms): 1 to 2 s each on one shared H100.", "rev-vdW-DF2 relaxation of a slab in our DFT code, 8 runs (139 to 144 atoms): 221 to 433 s each on 16 vCPUs (AMD EPYC, Intel Xeon).", "a run of our DFT code that needed more memory (139 atoms): 1,418 s on 16 vCPUs (AMD EPYC).", "rev-vdW-DF2 single point on a slab in our DFT code, with a search for lower electronic states (139 atoms): 635 s on 32 vCPUs (AMD EPYC).", "a search for a fragment's poses with the learned potential PET-MAD (105 atoms): 168 s on 16 vCPUs (AMD EPYC).", "a search for a fragment's poses among spectators with the learned potential PET-MAD (144 atoms): 669 s on 16 vCPUs (Intel Xeon).", "rev-vdW-DF2 single point on a slab in our DFT code, with a search for lower electronic states, 3 runs (139 to 144 atoms): 92 to 1,276 s each on 16 vCPUs (AMD EPYC, Intel Xeon).", "r²SCAN+rVV10 single point on a slab in our DFT code, with a search for lower electronic states, 2 runs (139 to 144 atoms): 557 to 1,041 s each on 16 vCPUs (Intel Xeon).", "optB88-vdW single point on a slab in our DFT code, with a search for lower electronic states, 2 runs (139 to 144 atoms): 184 to 456 s each on 16 vCPUs (Intel Xeon).", "RPBE single point on a slab in our DFT code, with a search for lower electronic states, 2 runs (139 to 144 atoms): 117 to 198 s each on 16 vCPUs (AMD EPYC, Intel Xeon).", "rev-vdW-DF2 force constants of an adsorbate by finite differences in our DFT code (144 atoms): 2,775 s on 16 vCPUs (Intel Xeon)."]}